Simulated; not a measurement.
{"formula": "LaAu(CO3)2", "space_group": "C2/c", "property": "band gap", "method": {"name": "HSE06, without phonons or spin–orbit coupling, but for the values that name the coupling", "program": "dft", "known_error": "In our tests on crystals other than halides to which it gave 4 to 6 eV, HSE06 missed 14 measured band gaps by 0.4 eV on average, nearly always too narrow, and 28 edges of absorption by as much, either way."}, "notes": ["The change that spin–orbit coupling makes to the gap is from HSE06 made self-consistent with it.", "Coordinates of k are in the reciprocal axes of the conventional cell."], "values": {"band_gap_eV": 5.2, "gap_type": "direct", "valence_top_at": "zone-boundary point k = (0, 1, 0)", "conduction_bottom_at": "zone-boundary point k = (0, 1, 0)", "least_direct_gap_eV": 5.2, "band_gap_with_spin_orbit_eV": 4.99, "least_direct_gap_with_spin_orbit_eV": 4.99}, "structure": {"cell": {"a": 9.75, "b": 9.218, "c": 7.805, "beta": 124.48}, "sites": [["La", "4e", 0, 0.0831, 0.25], ["Au", "4e", 0, 0.5907, 0.25], ["C", "8f", 0.24, 0.3646, 0.205], ["O", "8f", 0.1239, 0.0923, 0.6278], ["O", "8f", 0.1446, 0.2748, 0.2062], ["O", "8f", 0.2141, 0.4241, 0.0366]], "relaxed_in": "r²SCAN", "starting_structure": "a calculated one from the Alexandria database"}, "ground_state": {"method": "r²SCAN", "program": "dft", "energy_above_hull_meV_per_atom": 64, "band_gap_eV": 4.22, "band_gap_with_spin_orbit_eV": 4.02, "magnetic_order": "none"}, "run_times": {"this_property": ["HSE06 single point with band energies, 2 runs (20 atoms): 11 s (18 k-points, bands at 1 k-point) and 14 s (16 k-points, bands at 2 k-points) on 16 vCPUs (AMD EPYC).", "HSE06+SOC single point with band energies (20 atoms, 18 k-points, bands at 1 k-point): 42 s on 32 vCPUs (AMD EPYC).", "Together these used 29 vCPU-minutes."]}}